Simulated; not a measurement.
{"formula": "HfZr3Co8", "space_group": "R3m", "property": "Bader charges", "method": {"name": "r²SCAN, with Bader's analysis of the density", "program": "our DFT code", "known_error": "In our tests on over 100 crystals, our DFT code's and VASP's mean charges of an element differed by 0.01 e in the median, and by about 0.3 e at most, in perchlorates, where our DFT code's match a calculation with all the electrons."}, "notes": ["A Bader charge is not an oxidation state: in a salt it's usually smaller, and in an alloy it also counts how the atoms share the space.", "Our own script averages the atoms' charges, and gives any maximum of the density on a bond between two like atoms of a non-metal or metalloid to those atoms.", "Electrons between the atoms, as in an electride, count as an atom's unless the density has a maximum there.", "The values leave out spin–orbit coupling.", "The remaining notes are on the crystal's structure and ground state.", "r²SCAN puts the magnetic metals Cr, Fe and Co too low in energy beside many of their compounds, so one that has been made can seem unstable, most of all where that element is among its competing phases.", "r²SCAN can give a metal moments that are too large, or that the real one lacks, and can choose the wrong order."], "values": {"mean_charges_e": {"Hf": 1.4, "Zr": 1.41, "Co": -0.71}, "mean_basin_volumes_Å3": {"Hf": 13.9, "Zr": 13.7, "Co": 14.0}}, "structure": {"cell": {"a": 4.902, "c": 24.017}, "sites": [["Hf", "3a", 0, 0, 0], ["Zr", "3a", 0, 0, 0.1248], ["Zr", "3a", 0, 0, 0.5], ["Zr", "3a", 0, 0, 0.6251], ["Co", "3a", 0, 0, 0.3126], ["Co", "3a", 0, 0, 0.8125], ["Co", "9b", 0.1663, 0.8337, 0.8962], ["Co", "9b", 0.1667, 0.8333, 0.3954]], "relaxed_in": "r²SCAN", "starting_structure": "a calculated one from the Alexandria database"}, "ground_state": {"method": "r²SCAN", "program": "our DFT code", "energy_above_hull_meV_per_atom": 35, "magnetic_order": "ferromagnetic"}, "run_times": {"this_property": ["Our DFT code, r²SCAN single point with Bader charges (12 atoms, 512 k-points, spin-polarised): 57 s on 16 vCPUs (AMD EPYC)."]}}